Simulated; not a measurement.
{"formula": "AlAsS4", "space_group": "P-42c", "property": "refractive index and optical absorption", "method": {"name": "r²SCAN+rVV10 by independent particles, moved to HSE06's gap, without excitons, local fields, phonons or spin–orbit coupling", "program": "dft", "known_error": "In our tests on 54 crystals with direct gaps over 1.2 eV, it missed the refractive index measured below the gap by 3% on average, while Abbe numbers were about a quarter too high, and absorption near the edge was often only half the measured."}, "notes": ["Local fields would lower the index and the absorption most for light polarised perpendicular to its chains.", "The onsets share the error of HSE06's gap. In our tests on 150 semiconductors to which it gave 1 to 4 eV, HSE06 missed the measured gap by 0.3 eV on average, and was up to about 1 eV too narrow in ionic ones.", "The remaining notes are on the crystal's structure and ground state.", "The gap in r²SCAN+rVV10 is typically 20 to 30% too narrow, by our tests."], "structure": {"cell": {"a": 5.874, "c": 8.735}, "sites": [["Al", "2a", 0, 0, 0.25], ["As", "2b", 0.5, 0, 0.25], ["S", "8n", 0.205, 0.2611, 0.6166]], "relaxed_in": "r²SCAN+rVV10", "starting_structure": "a guess, made by putting other elements into another crystal's structure, and relaxing or resizing it with learned potentials"}, "values": {"refractive_index_at_long_wavelengths": 2.23, "electronic_permittivity": 4.99, "refractive_index_at_589_nm": 2.34, "refractive_index_at_589_nm_by_polarisation": {"across c": 2.36, "along c": 2.31}, "birefringence_at_long_wavelengths": 0.059, "birefringence_at_589_nm": 0.048, "abbe_number": 14, "onset_of_direct_absorption_at_1_per_μm_eV": 3.36, "onset_above_band_gap_eV": 0.28, "onset_of_direct_absorption_at_10_per_μm_eV": 3.47, "direct_absorption_at_589_nm_per_μm": 0, "efficiency_of_an_ideal_solar_cell_0.5_μm_thick_by_direct_absorption_percent": 1.8}, "ground_state": {"method": "r²SCAN+rVV10", "program": "dft", "energy_above_hull_meV_per_atom": 87, "magnetic_order": "none"}, "notes_on_the_results": {"notes": ["Every transition is moved up by 0.76 eV, which makes the least direct gap 3.17 eV, as in HSE06. The band gap in HSE06 is 3.08 eV, and without phonons nothing is absorbed between the two.", "The transition across r²SCAN+rVV10's least direct gap, at Γ, is forbidden or nearly so: its Kane energy 2|p|²/m is under 0.01 eV. The first transition at that point whose mean Kane energy is 1 eV or more lies 0.47 eV higher.", "The polarisations' onsets lie close together: their spread, from where one reaches 1 per μm to where all do, is 0.02 eV.", "Up to 10 eV, the mean ε₂, smoothed by 0.1 eV, has peaks of 3.3 at 3.9 eV, 7.0 at 6.1 eV and 8.0 at 7.8 eV.", "Sunlight (AM1.5G) offers 1.5 mA/cm² above the band gap of 3.08 eV, of which a film 500 nm thick on a mirror, with no reflection at its front, absorbs 0.7 by direct transitions. With only the radiative loss of a perfect absorber with that gap, a film's efficiency would be 1.8%."]}, "run_times": {"this_property": ["HSE06 single point (12 atoms, 32 k-points): 11 s on 16 vCPUs (AMD EPYC).", "r²SCAN+rVV10 single point with independent-particle optics (12 atoms, 64 k-points, 98 bands, k·p interpolation between the k-points): 35 s on 4 vCPUs (AMD EPYC).", "r²SCAN+rVV10 single point with independent-particle optics (12 atoms, 64 k-points, 1 k-point for the optics, 22 empty bands): 29 s on 4 vCPUs (Intel Xeon).", "Together these used 7.2 vCPU-minutes."]}}